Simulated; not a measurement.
{"formula": "FeSe2", "space_group": "Pnnm", "property": "the elastic constants, and the bulk, shear and Young's moduli, in a hybrid", "method": {"name": "small strains in a hybrid, starting from the crystal as relaxed in r²SCANh", "program": "dft", "run_in": "r²SCANh", "as_run": ["The DFT code strained the relaxed crystal in r²SCANh. Its stresses are corrected for a coarse k-mesh by runs of r²SCAN."], "in_general": "The crystal is strained slightly along each independent direction, in the hybrid that relaxed it and its own magnetic order. Each cell's atoms are relaxed on a coarse k-mesh, and r²SCAN's change of stress on a fine one corrects for that, except in a magnetic or correlated insulator, or where a strain nearly closes r²SCAN's gap. The moduli are Hill's means at 0 K. The DFT code relaxes the crystal and each strained cell's atoms, and gives the stresses. Our own scripts combine them and fit the constants."}, "notes": ["The DFT code strained the relaxed crystal in r²SCANh. Its stresses are corrected for a coarse k-mesh by runs of r²SCAN."], "values": {"bulk_modulus_in_GPa": 117, "shear_modulus_in_GPa": 103, "Young's_modulus_in_GPa": 239}, "structure": {"cell": {"a": 4.766, "b": 5.766, "c": 3.594}, "sites": [["Fe", "2a", 0, 0, 0], ["Se", "4g", 0.2074, 0.3734, 0]], "relaxed_in": "r²SCANh", "starting_structure": "a measured one from the Crystallography Open Database"}, "notes_on_the_results": {"notes": ["Elastic constants in GPa (atoms relaxed under strains of about 1%, x along a and y in the plane of a and b): C₁₁ = 258, C₁₂ = 35.2, C₁₃ = 70.5, C₂₂ = 299, C₂₃ = 28.2, C₃₃ = 233, C₄₄ = 79.8, C₅₅ = 108, C₆₆ = 118.", "A polycrystal, by Hill's mean: bulk modulus 117 GPa, shear modulus 103 GPa, Young's modulus 239 GPa, Poisson's ratio 0.16.", "Held at the hybrid's lattice and not its own, and with its atoms relaxed, r²SCAN gives a bulk modulus of 125 GPa and a shear modulus of 102 GPa."]}, "run_times": {"this_calculation": ["r²SCAN relaxation in a fixed cell for the elastic constants, 7 runs (6 atoms, 480 k-points, 4 steps): 9 to 57 s each on 16 vCPUs, summing to 2.2 min.", "r²SCANh relaxation in a fixed cell for the elastic constants, 6 runs (6 atoms, 72 k-points, 3 steps): 13 to 52 s each on 16 vCPUs, summing to 2.4 min.", "r²SCAN single point for the elastic constants, 12 runs (6 atoms): from 5 s (72 k-points) to 15 s (480 k-points) on 4 vCPUs, summing to 1.7 min.", "Together these used 81 vCPU-minutes."]}}